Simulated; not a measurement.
{"formula": "SrNp2S5", "space_group": "P2_1/c", "property": "magnetic ground state among collinear orders", "method": {"name": "r²SCAN", "program": "dft", "known_error": "On compounds of Ce, Yb and the actinides in our tests, it told rightly whether a magnet has a net moment or is an antiferromagnet in 29 of 41, and gave moments to 30 of 43 that have no magnetic order."}, "notes": ["The moments are spins alone, and a site's is that within a sphere whose radius is about 0.4 of its atom's shortest bond.", "A label such as Np1 counts that element's sites, in the structure's order.", "The values with spin–orbit coupling rest on a further run, with no atom moved and the spins started along c. All the others leave it out. A small change in an actinide's spin doesn't show that the coupling matters little.", "A partly filled 5f shell has several states in r²SCAN, and a calculation can end in one that is up to 0.1 eV per atom above the lowest, with another gap and another ranking of the magnetic orders.", "The moments on neptunium are the spins alone, without the orbital moment, which opposes the spin and is usually as large or larger. The real moments on neptunium, and their order, may be quite different, or they may vanish.", "r²SCAN puts the filled 5f levels of neptunium too high and the empty ones too low, so the real gap may be much wider than r²SCAN's."], "caution": "Some of these results are doubtful; see the notes after them.", "structure": {"cell": {"a": 8.293, "b": 7.475, "c": 11.793, "beta": 90.35}, "sites": [["Sr", "4e", 0.0068, 0.0482, 0.3291], ["Np", "4e", 0.2505, 0.5577, 0.4947], ["Np", "4e", 0.4996, 0.5121, 0.1762], ["S", "4e", 0.0352, 0.1797, 0.0786], ["S", "4e", 0.2662, 0.6883, 0.7136], ["S", "4e", 0.275, 0.1644, 0.8119], ["S", "4e", 0.2863, 0.547, 0.9984], ["S", "4e", 0.4628, 0.1599, 0.1024]], "relaxed_in": "r²SCAN", "starting_structure": "a guess, made by putting other elements into another crystal's structure, and relaxing or resizing it with learned potentials"}, "values": {"magnetic_order": "ferromagnetic", "kind_of_order_is_decided_in_this_method": true, "net_moment_μB_per_formula_unit": 6.0, "magnetisation_T": 0.38, "site_moments_μB": {"Np1": 2.92, "Np2": 2.99, "S1": -0.07, "S2": -0.07, "S3": -0.07, "S4": -0.08, "S5": -0.1}, "with_spin_orbit": {"sizes_of_spin_moments_μB": {"Np": 2.8}, "net_spin_moment_μB_per_formula_unit": 5.75}, "without_it_on_the_same_k_points": {"sizes_of_spin_moments_μB": {"Np": 2.95}, "net_spin_moment_μB_per_formula_unit": 6.0}, "list_of_orders": [{"order": "parallel spins", "energy_meV_per_magnetic_atom": 0}, {"order": "spins opposed in none of the Np2–Np2 pairs at 4.12 Å, none at 4.16 Å, none of the Np1–Np1 pairs at 4.23 Å, all at 4.25 Å, none of the Np1–Np2 pairs at 4.31 Å and none at 5.19 Å", "energy_meV_per_magnetic_atom": 2.4}, {"order": "spins opposed in none of the Np2–Np2 pairs at 4.12 Å, none at 4.16 Å, half of the Np1–Np1 pairs at 4.23 Å, half at 4.25 Å, 1/4 of the Np1–Np2 pairs at 4.31 Å and 1/4 at 5.19 Å", "energy_meV_per_magnetic_atom": 5.6}, {"order": "spins opposed in none of the Np2–Np2 pairs at 4.12 Å, all at 4.16 Å, all of the Np1–Np1 pairs at 4.23 Å, none at 4.25 Å, none of the Np1–Np2 pairs at 4.31 Å and all at 5.19 Å", "energy_meV_per_magnetic_atom": 10.4}]}, "ground_state": {"method": "r²SCAN", "program": "dft", "energy_above_hull_meV_per_atom": 0}, "notes_on_the_results": {"notes": ["By their coarse meshes of k-points, the list's energies can be several meV off.", "The pairs that S bridges at over 140° are Np–S–Np at 5.19 Å (142°).", "This is the lowest state found from 55 collinear starts. The list's distances and energies, per Np, are from rougher runs with fewer k-points, on the structure relaxed from parallel spins. With the full k-points, and relaxed only where that promised a gain, the best other state lies 2.4 meV per Np higher. The list leaves out further states, from +6.8 up.", "The ground state's band edges weren't searched for again with spin–orbit coupling, so its gap with that may be too wide."]}}